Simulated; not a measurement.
{"formula": "La2YInO6", "space_group": "P2_1/c", "property": "Seebeck coefficient against doping and temperature", "of": {"carriers": "electrons"}, "method": {"name": "Boltzmann equation at a constant relaxation time, on r²SCAN's bands with spin–orbit coupling", "program": "The DFT code and BoltzTraP2 26.3.1", "known_error": "In our only tests with gaps over 1 eV in r²SCAN, on three oxides and TiCoSb, whose gaps reach 2.2 eV, it fell short of all 14 measured coefficients, typically by a third. Our checks add no k-points between the lines that a note describes, so a value can occasionally be off by several times what they show, above all where many bands cross near an edge, as in a supercell."}, "notes": ["Each mass is that of one parabolic band with as many electrons and the same conductivity or Seebeck coefficient.", "The values without an axis are for grains of all orientations side by side. In so low a symmetry the axes are the conductivity's principal ones, which are found anew at each doping and temperature.", "While one sign of carrier conducts, the coefficient depends on how the relaxation time changes with energy, and not on its length. The second set of values has scattering in proportion to the density of states, which in doped crystals missed measurements by more, nearly always falling short, and sometimes had the wrong sign.", "The highest power factor is sought among the dopings of 10¹⁷ to 10²¹ per cm³ that give the coefficient the carriers' own sign, and leave the Fermi level within 0.5 eV of the gap.", "Doping only moves the Fermi level in the static crystal's bands, which is crude at 10²¹ per cm³. Phonon drag and polarons are left out, and whether the crystal can be so doped or so heated isn't calculated.", "The remaining notes are on the crystal's structure and ground state.", "The gap in r²SCAN is typically 20 to 30% too narrow, by our tests."], "values": {"net_doping_per_cm3": [1e+18, 1e+19, 1e+20, 1e+21], "seebeck_coefficient_microvolt_per_K": {"300 K": [-427, -235, -82, -33], "600 K": [-534, -339, -165, -68], "900 K": [-639, -442, -255, -112]}, "seebeck_coefficient_with_scattering_by_density_of_states_microvolt_per_K": {"300 K": [-377, -187, -42, 92], "600 K": [-471, -276, -98, 42], "900 K": [-566, -368, -178, -15]}, "seebeck_coefficient_by_axis_microvolt_per_K": {"best conducting": {"300 K": [-427, -235, -83, -40], "600 K": [-536, -340, -167, -72], "900 K": [-642, -444, -257, -115]}, "second": {"300 K": [-428, -235, -84, -30], "600 K": [-536, -340, -166, -67], "900 K": [-640, -443, -255, -112]}, "third": {"300 K": [-427, -234, -81, -29], "600 K": [-532, -336, -161, -63], "900 K": [-636, -438, -251, -109]}}, "conductivity_over_relaxation_time_1e18_per_ohm_m_s": {"300 K": [0.044, 0.43, 3.8, 14], "600 K": [0.033, 0.32, 2.7, 10], "900 K": [0.015, 0.15, 1.3, 6.9]}, "conductivity_over_relaxation_time_by_axis_1e18_per_ohm_m_s": {"best conducting": {"300 K": [0.045, 0.44, 3.9, 15], "600 K": [0.033, 0.33, 2.7, 11], "900 K": [0.015, 0.15, 1.4, 7.3]}, "second": {"300 K": [0.044, 0.44, 3.9, 14], "600 K": [0.033, 0.33, 2.7, 10], "900 K": [0.015, 0.15, 1.3, 7.1]}, "third": {"300 K": [0.043, 0.42, 3.7, 12], "600 K": [0.031, 0.31, 2.5, 9.2], "900 K": [0.014, 0.14, 1.2, 6.3]}}, "fermi_level_above_the_conduction_band_bottom_eV": {"300 K": [-0.06, 0.0, 0.12, 0.3], "600 K": [-0.2, -0.07, 0.07, 0.24], "900 K": [-0.4, -0.22, -0.03, 0.17]}, "conductivity_mass_in_electron_masses": {"300 K": [0.64, 0.65, 0.74, 2.0], "600 K": [0.86, 0.88, 1.1, 2.8], "900 K": [1.9, 1.9, 2.1, 4.1]}, "seebeck_mass_in_electron_masses": {"300 K": [0.6, 0.6, 0.62, 1.1], "600 K": [0.69, 0.69, 0.76, 1.2], "900 K": [1.0, 1.0, 1.1, 1.4]}, "highest_power_factor_over_relaxation_time_1e10_W_per_m_K2_s": {"300 K": 3.0, "600 K": 7.3, "900 K": 10}, "doping_at_that_power_factor_per_cm3": {"300 K": 4e+19, "600 K": 1e+20, "900 K": 3e+20}, "seebeck_coefficient_at_that_power_factor_microvolt_per_K": {"300 K": -136, "600 K": -151, "900 K": -170}, "gap_of_these_bands_eV": 4.71}, "structure": {"cell": {"a": 5.806, "b": 6.017, "c": 10.169, "beta": 124.36}, "sites": [["La", "4e", 0.2668, 0.0516, 0.7508], ["Y", "2a", 0, 0, 0], ["In", "2d", 0.5, 0, 0.5], ["O", "4e", 0.1321, 0.0521, 0.254], ["O", "4e", 0.2645, 0.6943, 0.0646], ["O", "4e", 0.3742, 0.1995, 0.0643]], "relaxed_in": "r²SCAN", "starting_structure": "a calculated one from the Alexandria database"}, "ground_state": {"method": "r²SCAN", "program": "dft", "energy_above_hull_meV_per_atom": 13, "magnetic_order": "none"}, "notes_on_the_results": {"notes": ["The bands have a gap of 4.71 eV, against a gap of 4.71 eV without spin–orbit coupling. r²SCAN puts empty f bands too low and filled ones too high, so these results would be unreliable if the narrow f bands of La lay near a band edge, which this calculation doesn't tell.", "Within 0.3 eV of their bottom, the conduction bands have minima at Γ (one valley) and at the zone-boundary point k = (0.5, 0, 0) (one valley, 0.26 eV higher). Here k is in the reciprocal axes of the conventional cell. Valleys with a barrier of under 15 meV between them count as one. Where two bands cross, the interpolation can make the crossing look like a valley.", "The sums count the calculated bands' states within 1.2 eV of the band edges, with BoltzTraP2's limit on the Fermi function's argument (fd._FD_XMAX) set to 60. For the second set, our script finds the mean squared velocity at each energy in bins of 0.005 meV, on up to eight randomly shifted k-meshes. Some of the higher conduction bands in that range were left out, which can make the values at 900 K slightly off.", "BoltzTraP2 interpolated the bands from 1,091 k-points that symmetry leaves distinct, and misses further points near the edges by about 1 meV. The crystal's lattice planes lie up to 8.4 Å apart, so each k-point near a band edge was put on a line of 16 across the zone, at right angles to those planes. As a check, the sums were repeated with lines of half as many, and with a Fourier series that is smoother from one line to the next, each time with other random shifts. That changes the given tables of Seebeck coefficients and conductivities by 3% or less, with a coefficient's size taken as at least 86 μV/K and at most 500."]}, "run_times": {"this_property": ["r²SCAN+SOC single point with band energies, 3 runs (20 atoms, 36 k-points): from 9 s (bands at 5 k-points) to 49 s (bands at 45 k-points) on 16 vCPUs, summing to 98 s.", "r²SCAN+SOC single point with band energies, 5 runs (20 atoms, 36 k-points): from 99 s to 4.1 min (both of those: bands at 190 k-points) on 16 vCPUs (Intel Xeon), summing to 11 min.", "BoltzTraP2, band interpolation and Boltzmann transport, 3 runs (20 atoms, 37 bands): from 50 s to 52 s (both of those: 1,091 irreducible k-points) on 4 vCPUs (Intel Xeon), summing to 2.5 min.", "BoltzTraP2, band interpolation and search for valleys (20 atoms, 37 bands, 146 irreducible k-points): 3 s on 4 vCPUs (Intel Xeon).", "Together these used 3.7 vCPU-hours."]}}